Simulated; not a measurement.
{"formula": "Mg3Rh5", "space_group": "Cmmm", "property": "plasma frequency and Fermi velocity", "method": {"name": "r²SCAN", "program": "The DFT code and BoltzTraP2 26.3.1", "known_error": "In our tests on 28 metals, its plasma frequencies missed the measured ones by 13% in the median and were mostly too high, most of all in the magnets Fe and FeSn, at 1.7 and 2.6 times the measured."}, "notes": ["BoltzTraP2 interpolated the bands from 4961 irreducible k-points. The sums over the Fermi surface are at 300 K, without spin–orbit coupling, averaged over magnetic domains. The plasma frequency is Drude's, unscreened. All electrons are taken to have one mean free path λ, which isn't calculated. Correlations that make electrons heavier are left out.", "These are the figures of the magnetic order that is given, and can change much with that order."], "caution": "The crystal's structure or ground state is in some doubt; see the notes after the results.", "structure": {"cell": {"a": 6.115, "b": 8.691, "c": 4.364}, "sites": [["Mg", "2a", 0, 0, 0], ["Mg", "4j", 0, 0.2511, 0.5], ["Rh", "2b", 0.5, 0, 0], ["Rh", "4e", 0.25, 0.25, 0], ["Rh", "4h", 0.254, 0, 0.5]], "relaxed_in": "r²SCAN", "starting_structure": "a calculated one from the Alexandria database"}, "values": {"plasma_frequency_eV": 2.85, "rms_fermi_velocity_1e5_m_per_s": 2.11, "resistivity_times_mean_free_path_1e-16_ohm_m2": 14.9, "lowest_plasma_frequency_eV": 2.48, "highest_plasma_frequency_eV": 3.15, "resistivity_times_mean_free_path_along_best_axis_1e-16_ohm_m2": 13.3, "resistivity_times_mean_free_path_along_worst_axis_1e-16_ohm_m2": 17.6}, "ground_state": {"method": "r²SCAN", "program": "dft", "energy_above_hull_meV_per_atom": 75, "magnetic_order": "antiferromagnetic", "kind_of_order_is_decided_in_this_method": false}, "notes_on_the_results": {"notes": ["The plasma frequency is 3.15 eV along a, 2.88 along b and 2.48 along c, with a root mean square of 2.85. On their own k-mesh, these sums have 1.01 states per eV and atom at the Fermi level.", "The resistivity times λ is 13.3 × 10⁻¹⁶ Ω m² along a, 14.6 along b and 17.6 along c, with a harmonic mean of 14.9.", "The remaining notes are on the crystal's structure and ground state.", "The magnetic order is undecided, since the lowest states are too close to rank with confidence. DFT often gives a metal weak moments that the real one lacks, so this one's may not be real.", "In its magnetic order, a distortion strains the crystal by up to 0.2%, which is averaged out in the structure that is given.", "The ground state leaves out spin–orbit coupling, which is strong on Rh, and can change or remove the moments, and with them the order and any gap."]}, "run_times": {"this_property": ["r²SCAN single point with band energies, 26 runs (16 atoms, 360 k-points, spin-polarised): from 35 s (bands at 98 k-points) to 1.7 min (bands at 382 k-points) on 16 vCPUs (AMD EPYC), summing to 30 min.", "BoltzTraP2, band interpolation and Boltzmann transport, 4 runs (16 atoms): from 6 s (22 bands, 98 irreducible k-points) to 26 s (24 bands, 1,808 irreducible k-points) on 4 vCPUs (AMD EPYC), summing to 45 s.", "BoltzTraP2, band interpolation and Boltzmann transport (16 atoms, 24 bands, 4,961 irreducible k-points): 75 s on 32 vCPUs (AMD EPYC).", "Together these used 8.6 vCPU-hours."]}}